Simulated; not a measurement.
{"material": "amorphous Hf₀.₉Mg₀.₁O₁.₃₈N₀.₃₅ on SiGe", "family": "amorphous insulators on silicon, germanium and other cubic channels", "design": {"channel": "SiGe", "host": "Hf", "guest": "Mg", "share": 0.1, "nitrogen": 0.2}, "what": "band alignment of amorphous Hf₀.₉Mg₀.₁O₁.₃₈N₀.₃₅ and SiGe(001), as the mean of 10 stacks", "method": "A stack is periodic, with two abrupt interfaces on SiGe(001), and has no native oxide, interlayer, hydrogen or fixed charge. The insulator has just enough extra anions to take the electrons of the faces' cut bonds. The channel is an unstrained, ordered cell of eight atoms, and not a random alloy. The insulator was melted and quenched between the faces by the learned potential PET-MAD, with every mass set to 25 u, under restraints that keep the channel whole, its back bonds free of anions, the anions apart and the film unpolarised. Then r²SCAN relaxed it for up to about eight steps at one k-point, with the channel's inner planes held, and lined up the two sides by the potentials at their atoms. The insulator's edges are medians over 6 cells of the glass alone, which PET-MAD quenched and r²SCAN relaxed. They are from PBE0 with 1/ε∞ of exact exchange, in one snapshot of PET-MAD's zero-point and 300 K vibrations. The channel's edges are HSE06's at r²SCAN's lattice, with the valence edge raised as spin–orbit coupling raises r²SCAN's. The code is our DFT code, but for the channel's lattice and spin–orbit shift and the glass's ε∞, which are VASP's. The optical permittivity is from r²SCAN in VASP.", "check_against_measurements": {"summary": "This method failed its check, against internal photoemission from one group on 12 channels and photoemission from seven groups on silicon. Between channels, a change in the insulator's conduction edge over the channel's valence edge was 0.68 eV off (root mean square), where 0.5 was allowed and predicting no change gives 0.70. A change of insulator was 0.69 eV off for electrons, against 0.64, and 0.87 for holes, against 0.92. Without silica, both were about twice as far off as predicting no change. Against internal photoemission, the conduction edges of insulators other than silica lay 0.5 eV too low on silicon, on average, and 0.5 eV too high on germanium. Barriers for holes were 0.7 eV too high on average, and Al₂O₃'s and HfO₂'s on silicon 0.9 to 2.3 eV too high. Nine of the alloy channels weren't compared, SiGe among them. The channel's gap, which the barrier for electrons subtracts, is unchecked, as are the density, the permittivity and the bonds.", "properties": {}}, "caveats": ["The potential feels no long-range field, and it sets where the ions near the interface end up, and so the interface's dipole. Melting eight pairs again in r²SCAN moved their mean barriers by up to 0.7 eV, and the standard errors leave that out.", "A stack has a gap if r²SCAN gives it over 0.3 eV at its one k-point. The others are averaged in, and the mean is unsound if they are the majority.", "By our own rule, a cell is partly crystallised if its cations' strongest Bragg peak is over half a perfect crystal's. Glassy ones have 0.15 to 0.4 of it, and some lie between.", "The hybrid's gaps of these glasses can miss those of real films by about 2 eV either way. Silica's is 9.9 eV against a measured 8.9 (Afanas'ev and Stesmans, 2000)."], "percent_of_stacks_with_a_gap": 70.0, "channel_gap_ev": 0.881, "values": {"electron_barrier_ev": 1.628, "hole_barrier_ev": 2.249, "insulator_gap_ev": 4.758, "density_g_cm3": 8.99, "optical_permittivity": 4.645}, "standard_errors_of_sampling": {"electron_barrier_ev": 0.144, "hole_barrier_ev": 0.12, "insulator_gap_ev": 0.1, "density_g_cm3": 0.115, "optical_permittivity": 0.062}, "standard_deviation_between_stacks_ev": 0.338, "with_the_glass_edges_from": {"r2scan": {"electron_barrier_ev": 1.221, "hole_barrier_ev": 1.528}, "hse06": {"electron_barrier_ev": 1.558, "hole_barrier_ev": 2.072}, "dielectric_dependent_pbe0_at_rest": {"electron_barrier_ev": 1.793, "hole_barrier_ev": 2.293}}, "partly_crystallised_but_counted_with_the_rest": {"stacks": "1 of 10", "cells_of_the_glass": "1 of 6"}, "definitions": "The barrier for holes is the channel's valence edge less the insulator's, and that for electrons is the insulator's conduction edge less the channel's. By our own rule, the glass's valence edge passes over one filled level for every 20 anions, which in oxides usually puts it 0.2 to 0.7 eV under the highest, and with nitrogen can put it further. Its conduction edge passes over up to as many empty levels that are spread over fewer than ten atoms.", "run_times": ["r²SCAN and HSE06 on the channel's crystal in our DFT code (8 atoms): 40 s on 16 vCPUs (AMD EPYC).", "melt, quench and vibrations of the glass with PET-MAD, 6 runs (109 atoms): 1,259 to 2,112 s each on 4 vCPUs (AMD EPYC, Intel Xeon).", "r²SCAN relaxation of the glass in our DFT code, 6 runs (109 atoms): 216 to 1,172 s each on 16 vCPUs (AMD EPYC, Intel Xeon).", "levels of the glass in our DFT code, once with HSE06 and twice with dielectric-dependent PBE0, 6 runs (109 atoms): 766 to 1,844 s each on 16 vCPUs (Intel Xeon).", "melt and quench of the insulator on the channel with PET-MAD, 10 runs (223 atoms): 515 to 1,084 s each on 16 vCPUs (AMD EPYC, Intel Xeon).", "r²SCAN relaxation of the stack in our DFT code, 10 runs (223 atoms): 177 to 612 s each on 16 vCPUs (AMD EPYC, Intel Xeon)."]}